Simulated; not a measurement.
{"material": "ErPt₃ on AlN(10-10)", "family": "contacts to nitride semiconductors", "design": {"semiconductor": "AlN", "face": "(10-10)", "contact": "ErPt3"}, "name": "ErPt₃ on AlN(10-10)", "semiconductor": "AlN", "semiconductor_face": "(10-10)", "contact": "ErPt3", "contact_structure": "relaxed from COD 1524324", "contact_space_group": "Pm-3m", "spin": "none, so any magnetic order is left out", "terminating_element": null, "segregated_element": null, "method": "Periodic cells of alternating semiconductor and contact, each with two interfaces and its own orientation of the contact, which takes the strain. The learned potential PET-MAD chose each cell's endings and arrangement. Our DFT code then relaxed all but the semiconductor's middle in r²SCAN (PAW, 480 eV). A barrier joins r²SCAN's Fermi level to the bulk's HSE06 band edges through the electrostatic potential in that middle, with spin–orbit coupling in the valence edge. It and the interface energy are means of the cell's two interfaces. The interface energy is against the bulk semiconductor and the strained contact, whose strain energy is the learned potential's, at the chemical potentials given, which are in the middle of any range that is left free, and against the pure element for any added atoms. That with no reservoir has each cell at the potentials that favour it least, of those that the two crystals allow. A relaxation has settled once its forces are under 0.12 eV/Å and the next step promises under 0.03 eV, or once they are under 0.35 eV/Å and two steps have gained under 0.03 eV.", "check_against_measurements": {"summary": "This method failed its comparison with measurements on such contacts. Against published electron barriers of 13 contacts on GaN and AlN, it was 1.16 eV off (root mean square), though studies of n-type and p-type layers differ by more than that among themselves. Within one study, the difference between two contacts was 1.00 eV off, which is worse than the 0.42 eV of predicting none. AlGaN₂, BN, most compounds and interface energies are unchecked. That comparison came before the search was made to favour stoichiometric faces, and a rerun of most of its cases was still worse than predicting none. The calculated gaps of GaN and AlN are 3.15 and 5.61 eV, against a measured 3.43 (Liu et al., MRS Proceedings) and 6.02 (Physical Review B 82, 075208, 2010). So these values are this method's, and aren't known to be a real contact's.", "properties": {}}, "known_limit": "Where our DFT code holds a lanthanide's 4f shell in the core, it uses pslibrary's PAW files with an added f projector. That projector was set by agreement with VASP, so a repeat in VASP isn't wholly independent.", "notes": ["with one cell, the barrier is that of the arrangement found, and another search could give a different one", "the 4f electrons of Er are held in the core, as for a trivalent atom", "every interface is clean and at 0 K; the search lets the outer 3 to 4 Å of each crystal mix, which for a reactive metal can take up most or all of the contact, as that may be only 11 Å thick", "the search is short and can miss the lowest arrangement, and the barriers have no image lowering or band bending", "the k-mesh is shifted to leave out the zone's centre, so states at a band's very edge aren't sampled; a negative barrier means that the Fermi level lies in the band, and its size is rough", "VASP supplied the band edges' small steps from the k-mesh to the true extrema, and the spin–orbit shift", "the learned potential was given Y in place of Er", "in choosing the cells, any more or less N than a stoichiometric face has was priced at whichever end of the semiconductor's range of chemical potentials favours it least"], "electron_barrier_eV": 2.85, "hole_barrier_eV": 2.76, "hse06_band_gap_eV": 5.61, "interface_energy_J_per_m2": 1.64, "interface_energy_with_no_reservoir_J_per_m2": 2.97, "values_are": "means over the cells", "cells_without_a_result": 0, "barrier_standard_error_eV": 0.55, "barrier_standard_error_is": "from the difference between a cell's two interfaces", "chemical_potentials_against_the_elements_eV": {"Al": -1.63, "N": -1.63, "Er": -2.31, "Pt": -0.77}, "cells": [{"contact_face": "(110)", "contact_strains_percent": [5.9, -6.5], "area_angstrom2": 46.3, "formula": "Al54Er11N54Pt23", "electron_barrier_eV": 2.85, "hole_barrier_eV": 2.76, "interface_energy_J_per_m2": 1.64, "rough_electron_barriers_at_the_semiconductors_upper_and_lower_faces_from_the_field_in_its_middle_eV": [2.29, 3.4], "k_mesh": [6, 4, 1], "largest_force_eV_per_angstrom": 0.112, "relaxation_settled": true, "thickest_mixed_layer_angstrom": 0.0, "contact_atoms": 34, "contact_atoms_over_3.6_angstrom_from_the_semiconductors": 22, "structure_from_the_learned_potential": {"lattice_angstrom": [[3.106, 4.974, 0.0], [-6.212, 4.974, 0.0], [2.486, -2.552, 38.514]], "species": ["Er", "Pt", "Er", "Pt", "Pt", "Pt", "Pt", "Pt", "Pt", "Er", "Er", "N", "Al", "Al", "Al", "N", "N", "Al", "N", "N", "N", "Al", "Al", "Al", "N", "Al", "Al", "N", "N", "N", "N", "N", "Al", "Al", "Al", "Al", "N", "Al", "N", "Al", "N", "Al", "N", "Al", "N", "Al", "N", "Al", "N", "Al", "N", "Al", "N", "Al", "N", "Al", "N", "Al", "N", "Al", "N", "Al", "N", "Al", "N", "Al", "N", "Al", "N", "Al", "N", "Al", "N", "Al", "N", "Al", "N", "Al", "N", "Al", "N", "Al", "N", "Al", "N", "Al", "N", "Al", "N", "Al", "N", "Al", "N", "Al", "N", "Al", "Al", "Al", "N", "N", "N", "N", "N", "N", "Al", "Al", "Al", "Al", "Al", "Al", "N", "N", "N", "N", "Al", "Al", "Al", "N", "N", "Er", "Er", "Er", "Pt", "Pt", "Pt", "Pt", "Pt", "Pt", "Er", "Er", "Pt", "Pt", "Pt", "Pt", "Er", "Er", "Pt", "Pt", "Pt", "Pt", "Pt", "Pt"], "cartesian_positions_angstrom": [[-5.139, 6.3, -16.238], [-0.396, 6.554, -16.228], [-1.901, 4.03, -16.025], [-2.687, 7.917, -15.663], [1.485, 4.586, -15.614], [-1.468, 1.985, -14.223], [-0.37, 5.044, -13.746], [-5.814, 5.055, -13.77], [-3.075, 5.48, -13.706], [-1.008, 7.725, -13.235], [1.383, 2.798, -13.077], [-3.125, 8.049, -11.28], [-3.104, 4.961, -11.234], [-3.072, 9.958, -11.227], [-0.046, 4.935, -11.214], [-3.169, 3.087, -11.181], [0.08, 3.066, -11.176], [-1.553, 2.501, -10.418], [1.55, 5.573, -10.396], [-1.575, 5.575, -10.324], [-4.644, 5.585, -10.312], [-1.589, 7.474, -10.271], [-4.63, 7.476, -10.215], [1.556, 5.01, -8.539], [-1.555, 3.065, -8.559], [-1.561, 4.96, -8.519], [-4.658, 4.978, -8.501], [-1.572, 8.06, -8.497], [1.57, 3.109, -8.473], [-0.004, 5.569, -7.642], [-0.002, 0.612, -7.634], [-3.106, 5.569, -7.62], [0.005, 7.468, -7.634], [-0.01, 2.51, -7.623], [-3.104, 7.469, -7.584], [-3.105, 4.98, -5.821], [-3.104, 3.082, -5.838], [-0.002, 0.02, -5.828], [-3.104, 8.068, -5.815], [0.001, 4.989, -5.831], [-0.003, 3.09, -5.832], [-1.553, 7.475, -4.931], [-1.553, 5.576, -4.931], [1.553, 2.501, -4.931], [-4.659, 5.576, -4.931], [-1.553, 2.501, -4.931], [1.553, 5.576, -4.931], [-1.553, 4.988, -3.138], [-1.553, 3.089, -3.138], [-4.659, 4.988, -3.138], [-1.553, 8.062, -3.138], [1.553, 4.988, -3.138], [1.553, 3.089, -3.138], [-3.106, 2.501, -2.242], [0.0, 5.576, -2.242], [-3.106, 7.475, -2.242], [-3.106, 5.576, -2.242], [0.0, 2.501, -2.242], [0.0, 0.602, -2.242], [0.0, 4.988, -0.448], [0.0, 3.089, -0.448], [-3.106, 4.988, -0.448], [-3.106, 3.089, -0.448], [0.0, 0.014, -0.448], [-3.106, 8.062, -0.448], [-1.553, 2.501, 0.448], [1.553, 5.576, 0.448], [-1.553, 7.475, 0.448], [-1.553, 5.576, 0.448], [1.553, 2.501, 0.448], [-4.659, 5.576, 0.448], [1.553, 4.988, 2.242], [1.553, 3.089, 2.242], [-1.553, 4.988, 2.242], [-1.553, 3.089, 2.242], [-4.659, 4.988, 2.242], [-1.553, 8.062, 2.242], [0.0, 2.501, 3.138], [0.0, 0.602, 3.138], [-3.106, 2.501, 3.138], [0.0, 5.576, 3.138], [-3.106, 7.475, 3.138], [-3.106, 5.576, 3.138], [0.0, 0.014, 4.931], [-3.106, 8.062, 4.931], [0.0, 4.988, 4.931], [0.0, 3.089, 4.931], [-3.106, 4.988, 4.931], [-3.106, 3.089, 4.931], [1.556, 2.501, 5.823], [-4.658, 5.576, 5.838], [-1.553, 2.499, 5.812], [1.551, 5.574, 5.834], [-1.555, 7.478, 5.824], [-1.553, 5.58, 5.836], [1.548, 4.979, 7.604], [-1.553, 4.985, 7.608], [-4.651, 4.986, 7.611], [-1.553, 3.088, 7.617], [1.56, 3.083, 7.645], [-1.556, 8.063, 7.647], [-0.005, 0.601, 8.504], [-3.098, 5.577, 8.53], [-0.001, 5.567, 8.528], [-0.006, 2.5, 8.5], [0.008, 7.464, 8.501], [-3.103, 7.469, 8.545], [-3.109, 9.956, 10.25], [-3.084, 4.972, 10.292], [-0.01, 4.978, 10.296], [-3.063, 3.077, 10.303], [-0.024, 3.079, 10.32], [-3.116, 8.058, 10.421], [-4.651, 5.509, 11.231], [-1.471, 7.525, 11.276], [1.475, 2.446, 11.266], [-1.552, 2.475, 11.252], [1.553, 5.515, 11.296], [-1.559, 5.584, 11.31], [-3.107, 5.648, 13.249], [-3.098, 9.82, 13.126], [-0.015, 5.28, 13.288], [-1.454, 2.747, 13.688], [1.195, 2.673, 13.757], [-1.1, 7.892, 13.762], [-3.004, 7.838, 15.569], [-1.045, 6.017, 16.066], [1.331, 4.727, 15.69], [0.535, 1.4, 16.34], [-2.642, 3.614, 16.194], [-1.745, 8.726, 17.795], [1.202, 6.381, 17.826], [-3.278, 6.129, 17.754], [-0.364, 3.865, 17.765], [2.064, 3.774, 19.068], [-1.049, 6.269, 19.53], [0.507, 1.328, 19.171], [-2.597, 3.75, 19.372], [-3.492, 6.238, 20.691], [-0.198, 3.678, 20.745], [-1.896, 8.856, 20.735], [1.406, 6.258, 20.785]]}, "structure_relaxed_in_r2scan": {"lattice_angstrom": [[3.106, 4.974, 0.0], [-6.212, 4.974, 0.0], [2.462, -2.523, 38.24]], "species": ["Er", "Pt", "Er", "Pt", "Pt", "Pt", "Pt", "Pt", "Pt", "Er", "Er", "N", "Al", "Al", "Al", "N", "N", "Al", "N", "N", "N", "Al", "Al", "Al", "N", "Al", "Al", "N", "N", "N", "N", "N", "Al", "Al", "Al", "Al", "N", "Al", "N", "Al", "N", "Al", "N", "Al", "N", "Al", "N", "Al", "N", "Al", "N", "Al", "N", "Al", "N", "Al", "N", "Al", "N", "Al", "N", "Al", "N", "Al", "N", "Al", "N", "Al", "N", "Al", "N", "Al", "N", "Al", "N", "Al", "N", "Al", "N", "Al", "N", "Al", "N", "Al", "N", "Al", "N", "Al", "N", "Al", "N", "Al", "N", "Al", "N", "Al", "Al", "Al", "N", "N", "N", "N", "N", "N", "Al", "Al", "Al", "Al", "Al", "Al", "N", "N", "N", "N", "Al", "Al", "Al", "N", "N", "Er", "Er", "Er", "Pt", "Pt", "Pt", "Pt", "Pt", "Pt", "Er", "Er", "Pt", "Pt", "Pt", "Pt", "Er", "Er", "Pt", "Pt", "Pt", "Pt", "Pt", "Pt"], "cartesian_positions_angstrom": [[-5.044, 6.332, -16.178], [-0.291, 6.589, -16.147], [-1.781, 4.068, -16.025], [-2.629, 7.895, -15.521], [1.536, 4.595, -15.52], [-1.31, 1.994, -14.274], [-0.35, 5.133, -13.729], [-5.738, 5.028, -13.744], [-3.017, 5.59, -13.664], [-0.767, 7.832, -13.299], [1.391, 2.842, -13.045], [-3.163, 8.072, -11.229], [-3.108, 4.985, -11.227], [-3.077, 9.966, -11.229], [-0.062, 4.951, -11.234], [-3.169, 3.105, -11.176], [0.071, 3.081, -11.148], [-1.557, 2.509, -10.413], [1.539, 5.584, -10.389], [-1.579, 5.582, -10.306], [-4.653, 5.591, -10.297], [-1.603, 7.481, -10.308], [-4.651, 7.482, -10.205], [1.548, 5.011, -8.554], [-1.561, 3.072, -8.545], [-1.565, 4.967, -8.527], [-4.664, 4.976, -8.512], [-1.575, 8.059, -8.502], [1.561, 3.113, -8.453], [-0.007, 5.571, -7.636], [-0.007, 0.612, -7.631], [-3.111, 5.57, -7.615], [-0.003, 7.47, -7.643], [-0.017, 2.512, -7.625], [-3.105, 7.471, -7.594], [-3.106, 4.98, -5.83], [-3.106, 3.082, -5.831], [-0.003, 0.019, -5.838], [-3.104, 8.067, -5.808], [0.001, 4.99, -5.84], [-0.004, 3.09, -5.82], [-1.553, 7.475, -4.931], [-1.553, 5.576, -4.931], [1.553, 2.501, -4.931], [-4.659, 5.576, -4.931], [-1.553, 2.501, -4.931], [1.553, 5.576, -4.931], [-1.553, 4.988, -3.138], [-1.553, 3.089, -3.138], [-4.659, 4.988, -3.138], [-1.553, 8.062, -3.138], [1.553, 4.988, -3.138], [1.553, 3.089, -3.138], [-3.106, 2.501, -2.242], [0.0, 5.576, -2.242], [-3.106, 7.475, -2.242], [-3.106, 5.576, -2.242], [0.0, 2.501, -2.242], [0.0, 0.602, -2.242], [0.0, 4.988, -0.448], [0.0, 3.089, -0.448], [-3.106, 4.988, -0.448], [-3.106, 3.089, -0.448], [0.0, 0.014, -0.448], [-3.106, 8.062, -0.448], [-1.553, 2.501, 0.448], [1.553, 5.576, 0.448], [-1.553, 7.475, 0.448], [-1.553, 5.576, 0.448], [1.553, 2.501, 0.448], [-4.659, 5.576, 0.448], [1.553, 4.988, 2.242], [1.553, 3.089, 2.242], [-1.553, 4.988, 2.242], [-1.553, 3.089, 2.242], [-4.659, 4.988, 2.242], [-1.553, 8.062, 2.242], [0.0, 2.501, 3.138], [0.0, 0.602, 3.138], [-3.106, 2.501, 3.138], [0.0, 5.576, 3.138], [-3.106, 7.475, 3.138], [-3.106, 5.576, 3.138], [0.0, 0.014, 4.931], [-3.106, 8.062, 4.931], [0.0, 4.988, 4.931], [0.0, 3.089, 4.931], [-3.106, 4.988, 4.931], [-3.106, 3.089, 4.931], [1.556, 2.501, 5.835], [-4.658, 5.574, 5.832], [-1.555, 2.499, 5.822], [1.55, 5.572, 5.828], [-1.557, 7.479, 5.838], [-1.553, 5.58, 5.829], [1.54, 4.98, 7.616], [-1.559, 4.988, 7.617], [-4.657, 4.99, 7.625], [-1.563, 3.089, 7.61], [1.556, 3.083, 7.642], [-1.565, 8.065, 7.646], [-0.014, 0.602, 8.496], [-3.102, 5.582, 8.521], [-0.008, 5.57, 8.519], [-0.016, 2.502, 8.51], [-0.001, 7.468, 8.521], [-3.109, 7.476, 8.577], [-3.123, 9.963, 10.264], [-3.096, 4.974, 10.301], [-0.028, 4.982, 10.311], [-3.081, 3.083, 10.3], [-0.041, 3.084, 10.294], [-3.13, 8.067, 10.426], [-4.664, 5.525, 11.19], [-1.482, 7.537, 11.315], [1.443, 2.448, 11.273], [-1.56, 2.478, 11.251], [1.535, 5.527, 11.268], [-1.573, 5.598, 11.29], [-3.169, 5.648, 13.222], [-3.152, 9.785, 13.126], [-0.063, 5.314, 13.297], [-1.478, 2.789, 13.647], [1.141, 2.69, 13.729], [-1.1, 7.924, 13.793], [-3.076, 7.751, 15.477], [-0.956, 6.166, 16.065], [1.345, 4.742, 15.568], [0.577, 1.34, 16.28], [-2.514, 3.725, 16.174], [-1.702, 8.67, 17.643], [1.294, 6.386, 17.701], [-3.238, 6.13, 17.665], [-0.234, 3.862, 17.661], [2.143, 3.781, 18.962], [-0.96, 6.286, 19.324], [0.574, 1.326, 19.074], [-2.518, 3.762, 19.214], [-3.362, 6.225, 20.533], [-0.123, 3.735, 20.592], [-1.819, 8.836, 20.558], [1.433, 6.292, 20.656]]}}], "notes_on_the_results": {"notes": ["the search could add or remove atoms at the chemical potentials given, as if from a reservoir, and the interface energy includes what that gained; had the two crystals been their only source, with pure elements left over, the same cells would give 2.97 J/m², or less if those elements reacted in turn"]}, "run_times": ["structure search with the learned potential PET-MAD (142 atoms): 768 s on 16 vCPUs (AMD EPYC).", "r²SCAN relaxation in our DFT code (142 atoms): 121 s on 16 vCPUs (AMD EPYC).", "r²SCAN single point in our DFT code (142 atoms): 618 s on 16 vCPUs (AMD EPYC)."]}